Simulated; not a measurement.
{"material": "amorphous Al₆₀Zr₄₀ oxide", "family": "amorphous high-κ oxides", "design": {"base": "Al", "second": "Zr", "second_percent": 40, "third": null, "third_percent": 0, "fourth": null, "fourth_percent": 0, "nitrogen": 0}, "nominal_atomic_percent": {"Al": 22.22, "O": 62.96, "Zr": 14.81}, "method": "One cell of this glass, which learned potentials quenched from the melt and DFT then relaxed. One cell's values scatter about the glass's. Springs kept the hot anions from pairing. So fast a quench leaves more disorder than a real glass has, and the composition may really crystallise or unmix. VASP then calculated the cells in r²SCAN+rVV10 at one k-point, without spin. A cell counts as relaxed if no force is over 0.15 eV/Å. A learned potential proposes how the ions follow a strain or a field, and directions in which it slides are pinned. That can leave one cell's modulus a fifth too high. The moduli are Voigt's averages, an upper bound. Neighbours are counted within 1.32 times the cation's usual distance to its three nearest anions, and their means are over the cations. The mean bond length averages each kind of bond's median. The formation energy is from the elements' crystals and molecules, whose runs had their own cutoff and k-meshes, with no correction. The electrons' responses are plain r²SCAN's. The spectrum is of independent electrons on a finer mesh, with the empty bands raised by HSE06's shift. Tauc's line is fitted where α is 30,000 to 200,000 per cm, and no gap is given where it ends well below the cells' lowest transitions. The index is at 633 nm, from ε∞ in a finite field, with that spectrum's dispersion.", "check_against_measurements": {"summary": "Against measurements on dense films and bulk glasses of oxides and oxynitrides, this method's mean error, and its root-mean-square error in a change, were: density 1% low and 5% (45 cases); Young's modulus 18% low and 21% (29 cases); index 1% high and 3% (34 cases); dielectric constant κ 3% low and 37% (76 cases); Tauc gap 13% low and 23% (31 cases, and 1 with no value). Over amorphous materials of all sorts, they were 1% high and 2% for 50 bond lengths, and 1% high and 13% for 53 coordination numbers. No formation energy or thermal conductivity was compared.", "properties": {"density": {"bar": "met", "least_change_taken_as_resolved": "12%"}, "Young's modulus": {"bar": "missed, with an error in a change of 21% (23% among films), against a bar of 11% and 64% for predicting no change", "least_change_taken_as_resolved": "26%"}, "refractive index": {"bar": "missed, with an error in a change of 4.1% among films, against a bar of 3.5% and 19% for predicting no change", "least_change_taken_as_resolved": "7%"}, "dielectric constant κ": {"bar": "missed, with an error in a change of 37% (45% among films), against a bar of 15% and 90% for predicting no change", "least_change_taken_as_resolved": "57%"}, "Tauc gap": {"bar": "missed, with an error in a change of 23%, against a bar of 9% and 39% for predicting no change", "least_change_taken_as_resolved": "26%"}, "mean bond length": {"bar": "missed, with an error in a change of 2.7% among films, against a bar of 2% and 22% for predicting no change", "least_change_taken_as_resolved": "4%"}, "mean coordination number": {"bar": "missed, with an error in a change of 13% (15% among films), against a bar of 10% and 69% for predicting no change", "least_change_taken_as_resolved": "17%"}}}, "known_limit": "In the comparison with measurements, five of nine films with much La or Zr had a calculated κ of 1.6 to 1.8 times the measured one, though two of LaLuO₃ had a third too little. So a rise in κ that comes from adding either may not be real.", "atoms_in_the_cell": {"Al": 22, "O": 63, "Zr": 15}, "density_g_per_cm3": 4.33, "youngs_modulus_gpa": 164.293, "mean_coordination": 5.459, "mean_bond_length_angstrom": 1.974, "formation_energy_ev_per_atom": -3.408, "static_dielectric_constant": 15.693, "refractive_index": 1.927, "tauc_gap_ev": 5.501, "bulk_modulus_gpa": 126.277, "shear_modulus_gpa": 64.019, "electronic_dielectric_constant": 3.621, "hse06_gap_between_levels_at_gamma_ev": 5.466, "failures": [], "structure_from_the_learned_potential": {"cubic_cell_side_angstrom": 10.457, "positions_angstrom": {"Al": [[5.39, 4.344, 5.111], [2.349, 5.271, 0.202], [9.386, 7.274, 1.476], [8.544, 9.77, 2.593], [10.395, 4.488, 1.24], [10.118, 7.238, 4.086], [7.548, 5.333, 0.128], [4.835, 3.673, 10.384], [9.645, 9.717, 6.474], [2.692, 6.112, 5.29], [1.686, 6.408, 2.723], [1.549, 8.184, 0.129], [9.444, 7.187, 6.896], [0.994, 5.159, 8.197], [2.406, 2.735, 8.608], [4.87, 0.781, 7.782], [6.793, 8.784, 6.792], [3.828, 5.29, 7.69], [9.423, 1.711, 2.936], [7.138, 6.38, 5.27], [5.766, 9.099, 1.319], [5.929, 7.159, 9.171]], "O": [[8.473, 0.447, 3.944], [8.644, 4.456, 1.163], [4.107, 5.165, 0.51], [9.985, 5.586, 7.255], [3.137, 10.327, 4.024], [6.59, 3.526, 10.293], [2.174, 9.791, 6.458], [3.944, 4.878, 5.904], [4.563, 6.887, 8.109], [6.125, 1.936, 6.979], [10.023, 8.258, 5.553], [7.809, 1.932, 1.864], [1.299, 1.517, 9.368], [2.206, 9.645, 0.813], [0.916, 3.439, 4.939], [0.784, 1.17, 3.952], [3.474, 7.701, 5.567], [8.497, 2.856, 9.133], [9.685, 8.623, 7.97], [6.037, 5.498, 3.911], [6.484, 5.5, 1.532], [2.326, 6.893, 1.056], [3.296, 1.794, 7.319], [3.709, 10.016, 8.821], [6.838, 8.62, 8.676], [7.925, 10.157, 6.449], [3.313, 6.033, 3.459], [8.873, 0.406, 9.466], [5.687, 1.048, 9.437], [4.898, 0.166, 1.433], [0.558, 5.125, 10.079], [8.593, 3.073, 4.037], [9.996, 0.15, 2.023], [0.864, 3.392, 7.68], [7.735, 7.205, 6.807], [10.36, 6.066, 2.236], [10.456, 2.882, 2.063], [5.174, 3.028, 1.857], [6.713, 4.819, 6.225], [2.174, 6.094, 7.069], [5.989, 2.874, 4.288], [2.611, 4.619, 8.932], [6.348, 7.999, 5.143], [1.05, 6.08, 4.497], [6.943, 5.686, 8.984], [1.828, 7.819, 8.954], [7.46, 9.663, 1.134], [8.205, 7.03, 0.233], [10.283, 8.357, 0.416], [1.8, 4.557, 1.804], [3.514, 2.565, 10.048], [4.951, 4.058, 8.434], [5.13, 8.295, 2.773], [5.36, 7.701, 0.325], [3.297, 2.434, 4.42], [2.669, 1.479, 1.998], [5.803, 0.346, 4.317], [8.625, 2.829, 6.62], [8.859, 8.082, 2.957], [8.843, 5.974, 4.724], [1.095, 8.182, 3.126], [5.142, 9.684, 6.755], [0.054, 0.765, 6.649]], "Zr": [[6.896, 3.745, 7.974], [4.789, 6.368, 2.079], [2.058, 1.093, 5.715], [4.684, 9.031, 4.685], [7.39, 1.555, 10.377], [8.628, 8.875, 9.657], [3.094, 8.398, 7.581], [4.586, 1.5, 3.163], [1.761, 2.978, 3.123], [3.458, 0.619, 0.048], [9.711, 4.207, 5.533], [7.363, 1.532, 5.337], [10.082, 1.854, 8.331], [1.456, 10.116, 2.671], [7.04, 3.77, 2.527]]}}, "structure_relaxed_by_dft": {"cubic_cell_side_angstrom": 10.443, "positions_angstrom": {"Al": [[5.397, 4.272, 5.13], [2.369, 5.26, 0.219], [9.297, 7.18, 1.458], [8.508, 9.73, 2.563], [10.396, 4.489, 1.255], [10.091, 7.192, 4.063], [7.516, 5.289, 0.11], [4.857, 3.648, 0.002], [9.618, 9.693, 6.448], [2.699, 6.11, 5.31], [1.699, 6.404, 2.748], [1.505, 8.125, 0.145], [9.427, 7.152, 6.864], [0.995, 5.147, 8.201], [2.453, 2.76, 8.602], [4.895, 0.834, 7.728], [6.774, 8.763, 6.772], [3.834, 5.284, 7.697], [9.413, 1.69, 2.955], [7.112, 6.332, 5.276], [5.687, 9.156, 1.234], [5.954, 7.125, 9.154]], "O": [[8.469, 0.392, 3.939], [8.653, 4.522, 1.193], [4.121, 5.167, 0.515], [9.968, 5.557, 7.266], [3.108, 10.327, 4.022], [6.627, 3.55, 10.363], [2.226, 9.84, 6.497], [3.964, 4.875, 5.913], [4.583, 6.876, 8.089], [6.002, 1.996, 6.761], [9.998, 8.234, 5.523], [7.8, 1.95, 1.914], [1.38, 1.469, 9.377], [2.101, 9.582, 0.875], [0.91, 3.391, 5.02], [0.731, 1.185, 3.957], [3.449, 7.717, 5.593], [8.559, 2.878, 9.182], [9.672, 8.593, 7.936], [6.04, 5.462, 3.935], [6.481, 5.527, 1.543], [2.331, 6.878, 1.072], [3.297, 1.831, 7.295], [3.834, 10.1, 8.84], [6.826, 8.609, 8.648], [7.899, 10.146, 6.441], [3.332, 6.073, 3.475], [8.961, 0.395, 9.478], [5.993, 1.261, 9.144], [4.828, 0.248, 1.261], [0.572, 5.147, 10.083], [8.587, 3.039, 4.077], [9.96, 0.14, 2.0], [0.881, 3.364, 7.734], [7.714, 7.181, 6.791], [10.36, 6.064, 2.26], [10.428, 2.891, 2.084], [5.131, 3.064, 1.845], [6.739, 4.738, 6.233], [2.171, 6.055, 7.082], [5.98, 2.856, 4.212], [2.616, 4.613, 8.946], [6.306, 7.953, 5.131], [1.062, 6.034, 4.501], [6.929, 5.629, 8.943], [1.878, 7.904, 8.953], [7.412, 9.693, 1.098], [8.122, 7.02, 0.189], [10.227, 8.256, 0.406], [1.811, 4.546, 1.816], [3.568, 2.539, 10.033], [4.936, 4.034, 8.453], [5.091, 8.359, 2.718], [5.332, 7.704, 0.296], [3.304, 2.44, 4.394], [2.587, 1.485, 2.004], [5.788, 0.332, 4.222], [8.632, 2.751, 6.671], [8.812, 8.038, 2.924], [8.833, 5.944, 4.741], [1.079, 8.157, 3.157], [5.143, 9.688, 6.721], [0.063, 0.742, 6.647]], "Zr": [[6.844, 3.621, 8.004], [4.79, 6.401, 2.065], [2.051, 1.143, 5.719], [4.67, 9.026, 4.658], [7.476, 1.54, 10.389], [8.622, 8.849, 9.624], [3.165, 8.456, 7.592], [4.564, 1.492, 3.084], [1.738, 2.999, 3.167], [3.15, 0.63, 0.019], [9.668, 4.167, 5.572], [7.346, 1.519, 5.28], [10.068, 1.834, 8.328], [1.416, 10.09, 2.731], [7.02, 3.787, 2.526]]}}, "run_times": ["melt and quench on the learned potential PET-MAD-S 1.6 (with VASP's single points, to correct its pressure), 6 runs (97 to 100 atoms): 4,311 to 6,505 s each on 4 vCPUs (AMD EPYC).", "r²SCAN+rVV10 relaxation in VASP, 6 runs (97 to 100 atoms): 360 to 497 s each on 16 vCPUs (AMD EPYC).", "r²SCAN response to a field in VASP, 4 runs (97 to 100 atoms): 655 to 1,665 s each on 16 vCPUs (AMD EPYC, Intel Xeon).", "r²SCAN+rVV10 force constants in VASP, 4 runs (97 to 100 atoms): 388 to 711 s each on 16 vCPUs (AMD EPYC).", "r²SCAN+rVV10 elastic constants in VASP, 6 runs (97 to 100 atoms): 600 to 1,124 s each on 16 vCPUs (AMD EPYC, Intel Xeon).", "HSE06 levels in VASP, 4 runs (97 to 100 atoms): 136 to 235 s each on 16 vCPUs (AMD EPYC).", "r²SCAN optical spectrum in VASP, 4 runs (97 to 100 atoms): 742 to 941 s each on 16 vCPUs (AMD EPYC, Intel Xeon)."]}